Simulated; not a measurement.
{"formula": "FePt5Ag2", "space_group": "I4/mmm", "property": "Bader charges", "method": {"name": "r²SCAN, with Bader's analysis of the density", "program": "our DFT code", "known_error": "In our tests on over 100 crystals, our DFT code's and VASP's mean charges of an element differed by 0.01 e in the median, and by about 0.3 e at most, in perchlorates, where our DFT code's match a calculation with all the electrons."}, "notes": ["Sites are numbered by element in the order of the structure's list, and are given only where an element's atoms differ by 0.05 e or more.", "A Bader charge is not an oxidation state: in a salt it's usually smaller, and in an alloy it also counts how the atoms share the space.", "Our own script averages the atoms' charges, and gives any maximum of the density on a bond between two like atoms of a non-metal or metalloid to those atoms.", "Electrons between the atoms, as in an electride, count as an atom's unless the density has a maximum there.", "The values leave out spin–orbit coupling.", "The remaining notes are on the crystal's structure and ground state.", "r²SCAN puts the magnetic metals Cr, Fe and Co too low in energy beside many of their compounds, so one that has been made can seem unstable, most of all where that element is among its competing phases.", "r²SCAN can give a metal moments that are too large, or that the real one lacks, and can choose the wrong order."], "structure": {"cell": {"a": 3.953, "c": 15.793}, "sites": [["Fe", "2a", 0, 0, 0], ["Pt", "2b", 0, 0, 0.5], ["Pt", "8g", 0, 0.5, 0.1169], ["Ag", "4e", 0, 0, 0.2505]], "relaxed_in": "r²SCAN", "starting_structure": "a calculated one from the Alexandria database"}, "values": {"mean_charges_e": {"Fe": 1.06, "Pt": -0.3, "Ag": 0.21}, "charges_of_unlike_sites_e": {"Pt1": -0.2, "Pt2": -0.32}, "mean_basin_volumes_Å3": {"Fe": 9.4, "Pt": 16.9, "Ag": 14.8}}, "ground_state": {"method": "r²SCAN", "program": "our DFT code", "energy_above_hull_meV_per_atom": 41, "magnetic_order": "ferromagnetic"}, "run_times": {"this_property": ["Our DFT code, r²SCAN single point with Bader charges (8 atoms, 784 k-points, spin-polarised): 73 s on 4 vCPUs (AMD EPYC)."]}}